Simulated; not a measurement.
{"formula": "GdNi2GeSi", "space_group": "I4mm", "property": "Mössbauer parameters", "of": {"nucleus": "155Gd"}, "method": {"name": "r²SCAN", "program": "dft", "known_error": "In our tests its isomer shifts missed 17 measured ones by 0.02 mm/s on average, of a range of 0.7."}, "notes": ["The parameters are for atoms at rest. Velocities are for the γ ray of 86.5 keV. The coupling is eQVzz, for the ground level's tabulated quadrupole moment Q of +1270 mb (Stone, IAEA, INDC(NDS)-0833, 2021).", "The isomer shift is against a source in SmPd₃, from the density at the nucleus by a straight line that is fitted to the measured shifts of 17 sites. Thirteen of those sites are in closely related silicides, and none is in an oxide. In our tests on three metals, Vzz was 0.4 to 1.6 times the measured one.", "Spin–orbit coupling is left out, which can move the gradients at and beside Gd. In our tests it moved some heavy elements' by next to nothing, and Bi's in Bi₂Se₃ by over half.", "The gradients are those of the magnetic state, whose order, uneven filling of the orbitals or slight distortion can give a site a gradient or an asymmetry that the structure's symmetry forbids.", "The remaining notes are on the crystal's structure and ground state.", "r²SCAN can choose the wrong magnetic order in a metal."], "values": {"sites": {"Gd": {"isomer_shift_mm_per_s": 0.55, "quadrupole_coupling_mm_per_s": -0.69, "Vzz_1e21_V_per_m2": -1.57, "asymmetry": 0, "Vzz_axis": "along c"}}}, "structure": {"cell": {"a": 4.012, "c": 9.652}, "sites": [["Gd", "2a", 0, 0, 0], ["Ni", "4b", 0, 0.5, 0.2442], ["Ge", "2a", 0, 0, 0.3724], ["Si", "2a", 0, 0, 0.6322]], "relaxed_in": "r²SCAN", "starting_structure": "a calculated one from the Open Quantum Materials Database"}, "ground_state": {"method": "r²SCAN", "program": "dft", "energy_above_hull_meV_per_atom": 0, "magnetic_order": "antiferromagnetic"}, "notes_on_the_results": {"notes": ["No hyperfine field is given, since in our tests at Eu and Gd its contact part was 3 to 8 times the whole measured field."]}, "run_times": {"this_property": ["r²SCAN single point with electric field gradients, 2 runs (10 atoms, spin-polarised): 24 s (1,210 k-points) and 55 s (2,400 k-points) on 16 vCPUs (AMD EPYC)."]}}